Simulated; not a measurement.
{"formula": "NiF2", "space_group": "P4_2/mnm", "property": "relaxed structure and ground state", "method": {"name": "rVV10", "program": "VASP 6.6.1", "in_general": "The crystal is relaxed with density functional theory in VASP, a plane-wave PAW code, using rVV10, a nonlocal van der Waals functional, with spin. DFT starts from a learned potential's guess (PET-MAD or PET-OMat) where that lies near the starting structure, and from the starting structure too where the guess goes far. A few collinear magnetic orders are tried wherever a moment survives, and the relaxation keeps the starting symmetry unless such an order lowers it. All this is at 0 K, for perfectly ordered crystals, without zero-point energy, spin–orbit coupling or a Hubbard U. VASP gives the energies, forces and stresses, and our own optimiser moves the atoms and the cell, with the stress corrected for the finite cutoff.", "caveats": ["This functional's exchange is a GGA's, which makes a magnetic insulator's gap far too narrow, or closes it. In our test rev-vdW-DF2 gave NiCl₂ 1.0 eV, where HSE06 gave 4.2."]}, "notes": ["This functional's exchange is a GGA's, which makes a magnetic insulator's gap far too narrow, or closes it. In our test rev-vdW-DF2 gave NiCl₂ 1.0 eV, where HSE06 gave 4.2."], "values": {"volume_Å3_per_atom": 11.44, "density_g_per_cm3": 4.68, "formation_energy_eV_per_atom": -1.894, "band_gap_eV": 1.49, "least_direct_gap_eV": 1.55, "magnetic_order": "antiferromagnetic", "net_spin_moment_μB_per_formula_unit": 0.0, "largest_atomic_spin_moment_μB": 1.61}, "structure": {"cell": {"a": 4.696, "c": 3.112}, "sites": [["Ni", "2a", 0, 0, 0], ["F", "4f", 0.303, 0.303, 0]], "relaxed_in": "rVV10", "starting_structure": "a measured one from the Crystallography Open Database", "before_relaxation": {"space_group": "P4_2/mnm", "cell": {"a": 4.65, "c": 3.084}, "sites": [["Ni", "2a", 0, 0, 0], ["F", "4f", 0.3036, 0.3036, 0]]}}, "measured": ["Measured at an unlisted temperature: a = 4.650 Å and c = 3.084 Å (Costa et al., Acta Crystallographica B, 1993; COD 2100985). The relaxed volume is 2.9% larger. In the measured cell, the relaxed fractional coordinates put every atom within 0.01 Å of its measured place."], "notes_on_the_results": {"notes": ["Relaxed NiF₂: space group P4_2/mnm, 6 atoms in the primitive cell, 11.44 Å³ per atom, 4.68 g/cm³", "Neighbours: Ni has 6 F (2 at 2.01 and 4 at 2.03 Å) [NiF₆ octahedron, angles 80 to 100°]. F has 3 Ni (1 at 2.01 and 2 at 2.03 Å). The shortest Ni–Ni distance is 3.11 Å.", "Formation energy: −1.894 eV per atom, from ferromagnetic fcc Ni (space group Fm-3m) and F₂ molecules.", "Magnetism: antiferromagnetic, with no net moment. Spins are parallel out to 3.11 Å, and opposed in all of the Ni–Ni pairs at 3.67 Å and in none at 4.70 Å. The spins form alternating (100) layers, 2.3 Å apart. The moments within atomic spheres, whose radii are about 0.4 of each atom's shortest bond and so grow with it, are Ni ±1.61, F ±0.04 μB.", "This is the lowest state found from ten collinear starts. On the structure relaxed from parallel spins, rougher runs with fewer k-points give the states these energies in meV per Ni, by the share of Ni–Ni pairs that are opposed: this order (none at 3.14 Å, all at 3.67 Å and none at 4.69 Å), −58; half at 3.14 Å, 3/4 at 3.67 Å and none at 4.69 Å, −49; all at 3.14 Å, half at 3.67 Å and half at 4.69 Å, −40; all at 3.14 Å, half at 3.67 Å and none at 4.69 Å, −39; parallel, 0. With each relaxed and with the full k-points, this state lies 59 meV per Ni below parallel spins. The list leaves out further states, from −38 up.", "Band gap (rVV10): 1.49 eV, indirect, from Γ to M. The least direct gap is 1.55 eV, at M."]}, "run_times": {"this_calculation": ["VASP, rVV10 single point, 13 runs: from 18 s (6 atoms, 175 k-points, light settings) to 99 s (12 atoms, 64 k-points, spin-polarised, light settings) on 16 vCPUs, summing to 12 min.", "VASP, rVV10 single point, 2 runs (24 atoms, 32 k-points, spin-polarised, light settings): 1.8 to 2.8 min each on 32 vCPUs (AMD EPYC).", "The learned potential PET-OMat, finite-difference Hessian to precondition DFT's relaxation, 2 runs (6 atoms): 8 to 12 s each on 4 vCPUs (AMD EPYC).", "VASP, rVV10 relaxation, 2 runs (6 atoms, spin-polarised, 3 steps): 66 s (72 k-points) and 71 s (128 k-points) on 16 vCPUs (Intel Xeon).", "VASP, rVV10 single point with band energies (6 atoms, 300 k-points, bands at 197 k-points, spin-polarised): 2.2 min on 16 vCPUs (Intel Xeon).", "Together these used 6.9 vCPU-hours."]}}